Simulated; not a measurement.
{"formula": "CaRuO3", "space_group": "Pnma", "property": "core-level shift in X-ray photoemission", "of": {"line": "O 1s", "reference": "IrO₂, in space group 136"}, "method": {"name": "r²SCAN without spin–orbit coupling, with a core electron lifted to the Fermi level on one atom in a supercell of 40 atoms, and the valence electrons relaxed (ΔSCF). Our own script subtracts the reference crystal's result", "program": "VASP 6.6.1", "known_error": "Our only tests on magnets were ten lines of Fe, Co, Ni, NiO, Co₃Sn₂S₂, CuBi₂O₄ and VN (to which r²SCAN gives moments), of which divalent Cu's lay 1.5 eV below the measured one, and the others from 0.7 below to 0.4 above, while in ionic oxides without moments most lines were about 1 eV too high."}, "notes": ["The spins were started in the crystal's ferromagnetic order. The reference, IrO₂, is calculated with no moments allowed, so any shift includes what the moments themselves do.", "The sites of O are numbered as the structure lists them, and a value without a site is the mean over its atoms.", "A positive shift is a higher binding energy than the reference's. The initial-state part is from the level's depth in the ground state, and the screening part is positive where the hole is screened less well than in the reference. Satellites, vibrations and surfaces are left out.", "The level's depth is from the crystal's own cell, and the screening part from two runs of the supercell with the same settings, with the hole and without. There the hole's atom is a species of its own, and the others may have softer PAW files.", "The reference was calculated at its measured structure.", "The remaining notes are on the crystal's structure and ground state.", "Without a U, r²SCAN can turn an insulating oxide or halide with moments into a metal.", "r²SCAN can give a metal moments that are too large, or that the real one lacks, and can choose the wrong order."], "caution": "Some of these results are doubtful; see the notes after them.", "values": {"binding_energy_from_the_fermi_level_eV": 529.18, "binding_energy_shift_eV": -0.82, "initial_state_part_eV": -1.05, "screening_part_eV": 0.23, "binding_energy_from_the_fermi_level_by_site_eV": {"O1": 529.13, "O2": 529.2}, "binding_energy_shift_by_site_eV": {"O1": -0.87, "O2": -0.8}, "initial_state_part_by_site_eV": {"O1": -1.07, "O2": -1.03}, "screening_part_by_site_eV": {"O1": 0.2, "O2": 0.24}, "counted_from": "the Fermi level", "reference_counted_from": "the Fermi level"}, "structure": {"cell": {"a": 5.548, "b": 7.655, "c": 5.338}, "sites": [["Ca", "4c", 0.0599, 0.25, 0.4836], ["Ru", "4a", 0, 0, 0], ["O", "4c", 0.4735, 0.25, 0.5963], ["O", "8d", 0.2024, 0.5482, 0.6976]], "relaxed_in": "r²SCAN", "starting_structure": "a measured one from the Crystallography Open Database"}, "ground_state": {"method": "r²SCAN", "program": "our DFT code", "energy_above_hull_meV_per_atom": 0, "magnetic_order": "ferromagnetic"}, "notes_on_the_results": {"notes": ["A magnetic oxide or halide that has no gap here may be a false metal, whose orbitals can rearrange throughout the supercell once the hole lowers the symmetry, and so make the hole too cheap. A cell of 20 atoms gives the same cost within 0.1 eV, which shows no sign of such a rearrangement. It doesn't tell whether the real crystal has a gap.", "The remaining notes are on the crystal's structure and ground state.", "The ground state leaves out spin–orbit coupling, which is strong on Ru, and can change or remove the moments, and with them the order and any gap."]}, "run_times": {"this_property": ["VASP, r²SCAN ground state with its core levels, 2 runs: 61 s (6 atoms, 1,408 k-points) and 15 min (20 atoms, 392 k-points, spin-polarised) on 16 vCPUs (AMD EPYC).", "VASP, r²SCAN ΔSCF core-level binding energy from a ground state and a core-hole run, 5 runs: from 8.2 min (20 atoms, 96 k-points, spin-polarised) to 41 min (40 atoms, 4×4×4 k-mesh, spin-polarised) on 16 vCPUs, summing to 1.7 h.", "Together these used 31 vCPU-hours.", "Its runs, timed or not, include those on its reference."]}}